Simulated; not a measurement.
{"formula": "YbCl2", "space_group": "Pbca", "property": "relaxed structure and ground state", "method": {"name": "r²SCAN-L", "program": "VASP 6.6.1", "in_general": "The crystal is relaxed with density functional theory in VASP, a plane-wave PAW code, using r²SCAN-L, a meta-GGA functional that takes the density's Laplacian in place of the orbitals' kinetic energy, with spin. DFT starts from a learned potential's guess (PET-MAD or PET-OMat) where that lies near the starting structure, and from the starting structure too where the guess goes far. A few collinear magnetic orders are tried wherever a moment survives, and the relaxation keeps the starting symmetry unless such an order lowers it. All this is at 0 K, for perfectly ordered crystals, without zero-point energy, spin–orbit coupling, a Hubbard U or long-range dispersion forces. VASP gives the energies, forces and stresses, and our own optimiser moves the atoms and the cell, with the stress corrected for the finite cutoff. With moments it converges badly in VASP at these settings. In our tests on 16 small magnets a tenth of its runs failed, and only four crystals had a result after four or more hours on 16 CPUs. Four elements that it doesn't take here converged in it to energies that seem too low by over 0.1 eV per atom, and a compound could do the same.", "caveats": ["In our tests this functional took one or more elements, which it isn't run on, to energies that seem too low by over 0.1 eV per atom. A compound could do the same."]}, "caution": "Some of these results are doubtful; see the notes after them.", "structure": {"cell": {"a": 6.647, "b": 12.971, "c": 6.891}, "sites": [["Yb", "8c", 0.2277, 0.1114, 0.0464], ["Cl", "8c", 0.003, 0.0308, 0.7347], ["Cl", "8c", 0.1508, 0.7053, 0.3867]], "relaxed_in": "r²SCAN-L", "starting_structure": "a calculated one from the Materials Project", "before_relaxation": {"space_group": "Pbca", "cell": {"a": 6.635, "b": 13.047, "c": 6.851}, "sites": [["Yb", "8c", 0.2323, 0.1123, 0.0446], ["Cl", "8c", 0.0001, 0.0276, 0.7378], ["Cl", "8c", 0.1372, 0.7086, 0.379]]}}, "values": {"volume_Å3_per_atom": 24.76, "density_g_per_cm3": 5.45, "formation_energy_eV_per_atom": -2.508, "band_gap_eV": 1.21, "least_direct_gap_eV": 1.21, "magnetic_order": "none"}, "notes_on_the_results": {"notes": ["Relaxed YbCl₂: space group Pbca, 24 atoms in the primitive cell, 24.76 Å³ per atom, 5.45 g/cm³", "Neighbours: Yb has 7 Cl at 2.74 to 2.88 Å. Cl1 has 4 Yb at 2.82 to 2.88 Å. Cl2 has 3 Yb (1 at 2.74, 1 at 2.76 and 1 at 2.83 Å).", "DFT ends in this structure both from the starting structure and from a learned potential's guess.", "Formation energy: −2.508 eV per atom, from fcc Yb (space group Fm-3m) and Cl₂ molecules.", "Magnetism: no moments survive from a start with parallel spins.", "Band gap (r²SCAN-L): 1.21 eV, direct, at Γ. The valence bands are as high at the zone-boundary point k = (0.5, 0, 0), to within 0.01 eV. But r²SCAN-L puts ytterbium's filled 4f states too high, so the real gap may be much wider. Here k is in the reciprocal axes of the conventional cell."], "on_the_method": {"caveats": ["The valence bands are as high at the zone-boundary point k = (0.5, 0, 0), to within 0.01 eV. But r²SCAN-L puts ytterbium's filled 4f states too high, so the real gap may be much wider."]}}, "run_times": {"this_calculation": ["VASP, r²SCAN-L single point, 3 runs (24 atoms): from 6.2 min (8 k-points, spin-polarised, light settings) to 17 min (48 k-points) on 16 vCPUs, summing to 30 min.", "The learned potential PET-OMat, finite-difference Hessian to precondition DFT's relaxation, 2 runs (24 atoms): 11 to 12 s each on 4 vCPUs (Intel Xeon).", "VASP, r²SCAN-L relaxation, 2 runs (24 atoms): 26 min (8 k-points, 10 steps) and 2.5 h (18 k-points, 21 steps) on 16 vCPUs.", "VASP, r²SCAN-L single point with band energies (24 atoms, 18 k-points, bands at 70 k-points): 21 min on 16 vCPUs (AMD EPYC).", "Together these used 60 vCPU-hours."]}}